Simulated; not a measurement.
{"formula": "Li2PbThS4", "space_group": "P2/m", "property": "spin–orbit splittings at the band edges", "method": {"name": "r²SCAN with spin–orbit coupling", "program": "dft", "known_error": "In our tests on 11 semiconductors with no atom heavier than tellurium, r²SCAN's split-off energies were typically 5% under the measured ones (in Carrier and Wei, arXiv:cond-mat/0403409), while its gaps are usually too narrow, and its spin splittings have had only one test against measurement (Sakano et al., arXiv:1205.3005)."}, "notes": ["The bands, and so the gap, were made self-consistent with spin–orbit coupling, with no atom moved.", "The crystal has an inversion, which with time reversal keeps every level twofold, so no band's spins are split.", "Coordinates of k are in the reciprocal axes of the conventional cell."], "caution": "The crystal's structure or ground state is in some doubt; see the notes after the results.", "structure": {"cell": {"a": 6.621, "b": 4.106, "c": 7.145, "beta": 110.15}, "sites": [["Li", "1a", 0, 0, 0], ["Li", "1f", 0, 0.5, 0.5], ["Pb", "1e", 0.5, 0.5, 0], ["Th", "1g", 0.5, 0, 0.5], ["S", "2m", 0.2408, 0, 0.7291], ["S", "2n", 0.2442, 0.5, 0.263]], "relaxed_in": "r²SCAN", "starting_structure": "a calculated one from the Alexandria database"}, "values": {"r²SCAN_gap_without_the_coupling_eV": 1.85, "r²SCAN_gap_with_the_coupling_eV": 1.83, "valence_top_at": "near k = (0.01, 0.1, 0.5)", "conduction_bottom_at": "Γ", "valence_spin_splitting_meV": 0, "valence_spin_splitting_coefficient_α_eV_Å": 0, "conduction_spin_splitting_meV": 0, "conduction_spin_splitting_coefficient_α_eV_Å": 0}, "ground_state": {"method": "r²SCAN", "program": "dft", "energy_above_hull_meV_per_atom": 60, "magnetic_order": "none"}, "notes_on_the_results": {"notes": ["Without the coupling, neither edge is a threefold level that lies clear of the other bands, so no split-off energy is given.", "The remaining notes are on the crystal's structure and ground state.", "Spin–orbit coupling narrows the gap in r²SCAN little, if at all. In our tests on such compounds of Pb, Bi or Po, that gap was typically 20 to 30% narrower than HSE06's, which may itself be too wide."]}, "run_times": {"this_property": ["r²SCAN+SOC single point with band energies (8 atoms, 54 k-points, with a search for the band edges over many further k-points): 19 s on 16 vCPUs (Intel Xeon)."]}}